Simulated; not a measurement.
{"formula": "MnOs2O8", "space_group": "P-1", "property": "orbital make-up of the electronic states", "method": {"name": "r²SCAN+rVV10, with Löwdin's projections of the states", "program": "our DFT code", "known_error": "In our tests on 61 crystals, our DFT code and VASP agreed within 0.05 eV on a centre and 1 point on a share nine times in ten, but another choice of orbitals often changes a share by 10 to 60% of itself, and typically moves a centre by 0.1 eV, or by 0.3 for an early metal's d and 0.7 for a metal's p."}, "notes": ["Our DFT code projects the states on free atoms' orbitals, made orthogonal by Löwdin's method, and our own script averages over energy, so counts and shares are approximate.", "A shell's centre is the mean energy of the middle 80% of its filled states, over all its element's atoms, and its marks are the means around their 10% and 90% points. Its count includes its share of the bonds, so a formally empty shell has one too.", "What a shell has below the lowest energy that is counted, as in the 2s bands of N, O and F, is left out, so its count can be short.", "Energies are from the valence-band top, and states are counted down to −12 eV. A shell may have gaps between its marks, so its centre is a mean and needn't be a level. Weight in a distant band can pull a mark far out, and the centre too.", "The shares of the highest filled and the lowest empty state are means over any states that are degenerate with them. Those within 0.3 eV can differ, since a flatter band nearby can outweigh that state.", "The rest of the states lies in shells that aren't named, such as most elements' outer s, or in no orbital, as between the atoms. Most metals' empty p shells aren't projected on, so their neighbours' counts and shares take in part of that weight.", "These states are calculated without spin–orbit coupling, which would split Os 5d.", "The remaining notes are on the crystal's structure and ground state.", "The crystal's structure is within 0.1 Å of space group C2/m.", "Without a U, the gap in r²SCAN+rVV10 of a compound with moments on an open d shell can be several times too narrow.", "r²SCAN+rVV10 can choose the wrong magnetic order, or give one to a crystal that really has none."], "caution": "The crystal's structure or ground state is in some doubt; see the notes after the results.", "structure": {"cell": {"a": 5.27, "b": 5.331, "c": 5.371, "alpha": 68.13, "beta": 85, "gamma": 84.95}, "sites": [["Mn", "1a", 0, 0, 0], ["Os", "2i", 0.2958, 0.6433, 0.6379], ["O", "2i", 0.1579, 0.3608, 0.8784], ["O", "2i", 0.1633, 0.8897, 0.3571], ["O", "2i", 0.2978, 0.8443, 0.8433], ["O", "2i", 0.36, 0.4027, 0.3995]], "relaxed_in": "r²SCAN+rVV10", "starting_structure": "a calculated one from the Open Quantum Materials Database"}, "values": {"filled_shells": {"Mn 3d": {"electrons_per_atom": 5.0, "centre_eV": -3.05, "lower_mark_eV": -6.6, "upper_mark_eV": -0.7}, "Os 5d": {"electrons_per_atom": 4.9, "centre_eV": -6.48, "lower_mark_eV": -8.2, "upper_mark_eV": -1.2}, "O 2p": {"electrons_per_atom": 4.7, "centre_eV": -4.83, "lower_mark_eV": -7.9, "upper_mark_eV": -2.4}}, "shares_within_0.3_eV_of_the_valence_band_top_percent": {"O 2p": 45, "Os 5d": 39, "Mn 3d": 12, "the rest": 4}, "shares_within_0.3_eV_of_the_conduction_band_bottom_percent": {"Os 5d": 45, "O 2p": 45, "Mn 3d": 7, "the rest": 3}, "shares_of_the_highest_filled_state_percent": {"O 2p": 46, "Os 5d": 33, "Mn 3d": 17, "the rest": 3}, "shares_of_the_lowest_empty_state_percent": {"Os 5d": 46, "O 2p": 43, "Mn 3d": 9, "the rest": 2}}, "ground_state": {"method": "r²SCAN+rVV10", "program": "our DFT code", "energy_above_hull_meV_per_atom": 147, "magnetic_order": "antiferromagnetic", "kind_of_order_is_decided_in_this_method": false}, "notes_on_the_results": {"notes": ["The remaining notes are on the crystal's structure and ground state.", "The crystal's relaxation began in space group P-3 with 11 atoms in the primitive cell, and didn't keep that symmetry.", "The magnetic order is undecided, since the states that were compared may fill their orbitals differently."]}, "run_times": {"this_property": ["Our DFT code, r²SCAN+rVV10 single point with density of states (22 atoms, 108 k-points, 726-point k-mesh for the density of states, spin-polarised): 6.2 min on 16 vCPUs (Intel Xeon)."]}}